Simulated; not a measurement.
{"formula": "AgMg3Cl8", "space_group": "C2/m", "property": "effective masses", "method": {"name": "r²SCAN+rVV10 without spin–orbit coupling or phonons, as the bare bands' conductivity masses, averaged over each edge's carriers at 300 K", "program": "The DFT code and BoltzTraP2 26.3.1"}, "notes": ["The layers lie in the ab plane.", "A carrier's mass is the harmonic mean over directions.", "The distance to the next band is the least at one k-point, among the states within 0.1 eV of the edge.", "The masses are averaged over magnetic domains.", "The moments are held in their order, which a real crystal may have lost at 300 K. Another order, even of nearly the same energy, can halve or double a heavy mass.", "The remaining notes are on the crystal's structure and ground state.", "Without a U, the gap in r²SCAN+rVV10 of a compound with moments on an open d shell can be several times too narrow.", "r²SCAN+rVV10 can choose the wrong magnetic order, or give one to a crystal that really has none."], "caution": "Some of these results are doubtful; see the notes after them.", "values": {"electron_mass_mₑ": 13, "electron_masses_by_direction_mₑ": {"along b": 8.6, "at 10° from c": 13, "at 10° from the normal to the bc plane": 30}, "electron_mass_within_layers_mₑ": 12, "electron_density_of_states_mass_mₑ": 13, "effective_density_of_conduction_states_at_300_K_per_cm3": 1.2e+21, "distance_to_the_next_conduction_band_of_its_spin_eV": 4.54, "hole_mass_mₑ": 2.1, "hole_masses_by_direction_mₑ": {"at 14° from a": 1.3, "along b": 2.8, "at 14° from the normal to the ab plane": 3.5}, "hole_mass_within_layers_mₑ": 1.8, "hole_density_of_states_mass_mₑ": 2.5, "effective_density_of_valence_states_at_300_K_per_cm3": 1e+20, "distance_to_the_next_valence_band_of_its_spin_eV": 0.04}, "structure": {"cell": {"a": 12.928, "b": 7.194, "c": 7.126, "beta": 125.44}, "sites": [["Ag", "2a", 0, 0, 0], ["Mg", "2b", 0, 0.5, 0], ["Mg", "4e", 0.25, 0.25, 0], ["Cl", "4i", 0.2662, 0, 0.2484], ["Cl", "4i", 0.261, 0, 0.7645], ["Cl", "8j", 0.0074, 0.2482, 0.7649]], "relaxed_in": "r²SCAN+rVV10", "starting_structure": "a calculated one from the Alexandria database"}, "ground_state": {"method": "r²SCAN+rVV10", "program": "dft", "energy_above_hull_meV_per_atom": 18, "magnetic_order": "antiferromagnetic"}, "notes_on_the_results": {"notes": ["The gap of these bands, 0.43 eV, is well under HSE06's, 1.37, so their edges may be other states than the real ones, or have other shapes.", "The magnetic cell is twice as large as the crystal's primitive cell. That folds the bands, so the next band can be the same one, brought from another wavevector.", "The remaining notes are on the crystal's structure and ground state.", "Against the structure on which the magnetic orders were first compared, the lowest one's relaxation strains the crystal by up to 2.2% and shifts atoms by up to 0.12 Å."], "on_the_method": {"known_error": "We have no test on magnets or on bands as narrow as its electrons', whose masses depend strongly on the functional, and whose real carriers often hop as small polarons."}}, "run_times": {"this_property": ["r²SCAN+rVV10 single point with band energies, 5 runs (24 atoms, 192 k-points, spin-polarised): from 58 s (bands at 269 k-points) to 6.7 min (bands at 320 k-points) on 16 vCPUs, summing to 13 min.", "BoltzTraP2, band interpolation and Boltzmann transport (24 atoms, 8 bands, 574 irreducible k-points): 6 s on 4 vCPUs (AMD EPYC).", "Together these used 3.4 vCPU-hours."]}}